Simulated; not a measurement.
{"guest": "I", "face": "NiAl(110)", "about": "I in place of Ni, from the face inwards. That bears on whether it gathers at the face of a growing film of NiAl, or is buried in it. The face was cut from the crystal with a = 2.88 Å, with Al and Ni outermost.", "method": "Plane-wave PAW DFT in VASP 6.6.1, with its usual datasets at 450 eV. rev-vdW-DF2 made the structures, from the proposals of the learned potential PET-MAD. RPBE, BEEF-vdW and r²SCAN+rVV10 are single points on those, with all lengths scaled to each one's own lattice. The face is an ideal one, in a small cell with no other defect, and energies are electronic unless they say otherwise. The slab is Al36Ni36, 10.3 Å thick with its lowest 24 atoms held, in a cell of 0.70 nm² by 23.7 Å. Its k-mesh is 3×3 for structures and 4×4 shifted for energies, which are extrapolated from a Gaussian smearing of 0.2 eV, and have a dipole correction. The slab's runs have no spin, and each state was tested for a magnet from one start in rev-vdW-DF2. Against rev-vdW-DF2's, lengths are +1.3% in RPBE, +0.7% in BEEF-vdW, -0.7% in r²SCAN+rVV10. The guest is counted from HI less ½ H2, in the gas, and the atom that it replaces from ferromagnetic solid Ni, which needn't be in equilibrium with this compound.", "search": "One Ni atom was replaced in each of 3 of its planes. At each site, PET-MAD relaxed 32 starts up to 1.5 Å off the site, and DFT the lowest one or two that stayed within 2.4 Å of it and left the other atoms on theirs. Any structure in which whole planes of the film had slid was set aside, even if lower, since these values are for the unfaulted film. The guest may be lower between the atoms, on top of the face, or where a neighbour has filled the site, none of which is sought here, and nor is any barrier.", "known_errors": ["Our check against measurements, mostly quoted ones, had only lone atoms in pure metals, with no halogen and only two on a lattice site. It added the interstitials' zero-point energies. For the deepest H's energy against the enthalpy of solution in the bulk, in 14 cases (H), rev-vdW-DF2 was off by a mean 0.11 eV (24% of their mean size), and by 21% in the changes between them, which met our mark. The first figure is 42% in RPBE, 52% in BEEF-vdW and 23% in r²SCAN+rVV10. For the face's state against the deepest, beside the enthalpy of segregation, in 15 cases (C, S, Si and H), rev-vdW-DF2 was off by a mean 0.29 eV (23% of their mean size), and by 56% in the changes between them, which missed our mark. The first figure is 25% in RPBE, 25% in BEEF-vdW and 30% in r²SCAN+rVV10. Those on a lattice site were off by 0.70 eV (50%) and 0.75 eV (79%), against measurements that we had marked beforehand as weak.", "In random samples, the differences between a case's states and tops moved by a mean 0.01 eV (1% of their mean size) and at most 0.10 eV, in 174 cases, with two more k-points each way in rev-vdW-DF2. Lone atoms' formation energies then moved by a mean 0.01 eV (1% of their mean size) and at most 0.14 eV, in 171 cases. The Bader charges' grid wasn't tested.", "Our DFT code, a second code with its own datasets, differed on the energies between states and tops by a mean 0.02 eV (1% of their mean size) and at most 0.14 eV, in 122 cases, and in r²SCAN+rVV10 by a mean 0.02 eV (1% of their mean size) and at most 0.15 eV, in 122 cases. It didn't repeat the formation energies.", "On lattice sites, a larger slab moved those differences in rev-vdW-DF2 by a mean 0.11 eV (13% of their mean size) and at most 0.53 eV, in 18 cases, and the formation energies by a mean 0.09 eV (5% of their mean size) and at most 0.59 eV, in 20 cases.", "Between the atoms, a larger slab moved those differences in rev-vdW-DF2 by a mean 0.08 eV (4% of their mean size) and at most 0.37 eV, in 9 cases, and the formation energies by a mean 0.05 eV (4% of their mean size) and at most 0.20 eV, in 9 cases.", "With three times the starts, on the same potential, 1 of 119 states and 1 of 15 tops were new or over 0.05 eV lower."], "sites": [{"site_under_the_outermost_atoms_Å": 0.2, "outcome": "No minimum was found with the guest on that site. DFT's starts ended 2 with the guest over 2.4 Å from the site."}, {"site_under_the_outermost_atoms_Å": 2.1, "the_guest_lies": "in the site", "formation_energy_eV": {"rev-vdW-DF2": 4.72, "RPBE": 5.36, "BEEF-vdW": 5.13, "r²SCAN+rVV10": 5.51, "range": "0.79 eV, 15% of their mean size", "signs": "agree"}, "energy_over_that_at_4.2_Å_eV": {"rev-vdW-DF2": -1.22, "RPBE": -1.03, "BEEF-vdW": -1.1, "r²SCAN+rVV10": -1.25, "range": "0.22 eV, 19% of their mean size", "signs": "agree"}, "in_rev-vdW-DF2": {"move_off_the_site_Å": 0.61, "height_over_the_clean_face's_outermost_atoms_Å": -1.53, "nearest_neighbours_Å": {"Ni": [2.55, 2.55, 2.94, 2.94], "Al": [2.71, 2.71, 2.76, 2.76, 2.85, 2.85, 3.05, 3.05]}, "bader_charge_e": -0.92, "largest_move_of_a_film_atom_Å": 0.8, "it_and_its_neighbours_Å": "I 0.00 0.00 -1.53; Ni 1.94 0.70 -0.03; Ni -1.94 -0.70 -0.03; Al -1.51 -2.18 -2.12; Al 1.50 2.18 -2.12; Al 2.60 -0.71 -2.10; Al -2.60 0.71 -2.10; Al 0.56 -1.58 0.77; Al -0.57 1.59 0.77; Ni 0.97 -2.70 -2.15; Ni -0.97 2.71 -2.15; Al 0.49 -1.36 -4.21; Al -0.49 1.37 -4.21"}}, {"site_under_the_outermost_atoms_Å": 4.2, "the_guest_lies": "in the site", "formation_energy_eV": {"rev-vdW-DF2": 5.94, "RPBE": 6.39, "BEEF-vdW": 6.22, "r²SCAN+rVV10": 6.76, "range": "0.82 eV, 13% of their mean size", "signs": "agree"}, "in_rev-vdW-DF2": {"move_off_the_site_Å": 0.24, "height_over_the_clean_face's_outermost_atoms_Å": -3.92, "nearest_neighbours_Å": {"Al": [2.68, 2.68, 2.75, 2.75, 2.77, 2.77, 2.81, 2.81], "Ni": [2.76, 2.76, 2.9, 2.91, 3.08, 3.08]}, "bader_charge_e": -1.12, "largest_move_of_a_film_atom_Å": 0.49, "it_and_its_neighbours_Å": "I 0.00 0.00 -3.92; Al 1.49 2.22 -4.11; Al -1.48 -2.22 -4.11; Al -2.64 0.75 -4.11; Al 2.64 -0.75 -4.11; Ni -1.90 -0.67 -2.03; Ni 1.90 0.67 -2.03; Al -0.54 1.52 -1.67; Al 0.55 -1.52 -1.67; Al -0.51 1.42 -6.29; Al 0.51 -1.43 -6.29; Ni -0.98 2.73 -4.00; Ni 0.99 -2.73 -4.00; Ni 1.95 0.69 -6.20; Ni -1.95 -0.69 -6.20"}}], "doubts": ["Some of these results are doubtful; see the notes after them."], "notes_on_the_results": {"doubts": ["The state at 2.1 Å isn't the lowest that was found. A structure with one of the film's atoms moved by over 1.5 Å lies 3.03 eV lower, in rev-vdW-DF2 on the structures' mesh, and such structures weren't sought for themselves."]}, "run_times": ["rev-vdW-DF2 single points on a crystal at several volumes in VASP, 2 runs (1 to 2 atoms): 356 to 381 s each on 16 vCPUs (AMD EPYC).", "RPBE single points on a crystal at several volumes in VASP, 2 runs (1 to 2 atoms): 28 to 41 s each on 16 vCPUs (AMD EPYC).", "BEEF-vdW single points on a crystal at several volumes in VASP, 2 runs (1 to 2 atoms): 380 to 385 s each on 16 vCPUs (AMD EPYC).", "r²SCAN+rVV10 single points on a crystal at several volumes in VASP, 2 runs (1 to 2 atoms): 86 to 106 s each on 16 vCPUs (AMD EPYC).", "a search with the learned potential PET-MAD, 4 runs (72 atoms): 53 to 114 s each on 16 vCPUs (AMD EPYC, Intel Xeon).", "rev-vdW-DF2 relaxation of a slab in VASP, with the learned potential PET-MAD choosing the steps, 7 runs (72 atoms): 676 to 2,005 s each on 16 vCPUs (AMD EPYC, Intel Xeon).", "rev-vdW-DF2 single point on a slab in VASP, with Bader's charges by critic2, 3 runs (72 atoms): 453 to 724 s each on 16 vCPUs (AMD EPYC, Intel Xeon).", "RPBE, BEEF-vdW and r²SCAN+rVV10 single points on a slab in VASP, 3 runs (72 atoms): 1,586 to 3,251 s each on 16 vCPUs (AMD EPYC).", "rev-vdW-DF2 test for spin in VASP, 3 runs (72 atoms): 1,270 to 2,027 s each on 16 vCPUs (AMD EPYC).", "rev-vdW-DF2 relaxation of a molecule, and its single points in four functionals, in VASP, 2 runs (2 atoms): 132 to 291 s each on 16 vCPUs (AMD EPYC, Intel Xeon)."]}